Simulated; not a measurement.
{"property": "capture of carriers at a defect's level", "host": "crystalline InGaZnO₄, with Ga and Zn ordered in rows", "formula": "InGaZnO4", "space_group": "P2/m", "defect": "Al on a site of Ga next to an interstitial O", "symbol": "Al_Ga–O_i", "level": "(-1/-2)", "series": ["Capture at the levels of Al_Ga–O_i in crystalline InGaZnO₄, with Ga and Zn ordered in rows", "Capture at the (-1/-2) level of Al_Ga in crystalline InGaZnO₄, with Ga and Zn ordered in rows, alone and with a neighbouring defect", "Capture at the (-1/-2) level of O_i in crystalline InGaZnO₄, with Ga and Zn ordered in rows, alone and with a neighbouring defect"], "method": "Every value is calculated by DFT, and not measured, in our plane-wave PAW DFT code. Each is under its method's name: the screened hybrid HSE06; DD-r²SCAN, which is r²SCAN with a share of 1/ε∞ = 0.247 of unscreened exact exchange; the middle-range hybrid HISS; or plain r²SCAN, whose gap is too narrow. The cell has 168 sites, on r²SCAN's lattice, with one mean-value k-point and smooth cutoffs centred on 510 eV (HSE06 and HISS) and 540 eV (DD-r²SCAN and r²SCAN). Each charge's start came from a search of many sites, shapes and spins in r²SCAN and HSE06, on an earlier build. HSE06 relaxed those starts. To find two states that a downhill path joins, one charge's structure is then given the other charge and relaxed. Each method relaxed both states at those spins, and followed each along the line through the minima, with closed shells kept unpolarised. Lower electronic states were searched for at both minima's structures, and not at the other points. The points take a looser SCF tolerance than the default, which moved a test's energy by under 0.2 meV. Where the carrier leaves its orbital on the defect, the difference of the two curves is extended as a straight line. Levels have Kumagai and Oba's correction (Phys. Rev. B 89, 195205), and count from that method's own band edges. The ions beyond the cell are added, as a second vibration that a point charge displaces, to the relaxation energies, Huang–Rhys factors, light, barriers and cross-sections. Cross-sections follow Alkauskas, Yan and Van de Walle (Phys. Rev. B 90, 075202), on each method's anharmonic curves. All take HSE06's electron–phonon coupling with the bands within 26 meV of the edge, uncorrected for the cell's charge, and a point charge's Sommerfeld factor at HSE06's harmonic mean mass. That analysis is by our own code. There is no spin–orbit coupling, dispersion term, vibrational entropy or narrowing of the gap by vibrations.", "lab_check": {"result": "This kind missed most of the marks that were set before it was compared with measurements. Only its levels passed. The figures are HSE06's, mostly for Si, Ge and GaN, and no gate oxide or silicon nitride was checked.", "levels": "Passed in HSE06 and DD-r²SCAN, and missed in the other two. 55 of 57 were found, and missed by 0.13 eV on average (10% of the gap), and by up to 0.67. DD-r²SCAN's missed by 0.13, HISS's by 0.18 and r²SCAN's by 0.28. Differences within a host missed by 0.14 eV, which is 90% of their mean size, though those over 0.2 eV had the right sign in 93% of pairs. The only three in oxides (Ga₂O₃ and ZnO) were all about 0.4 eV too shallow (34 to 71% of their depth). HSE06's gaps of GaN and AlN are 8% too narrow, and the other hybrids' 5 to 16% too wide. Oxides' gaps may be further off.", "relaxation_energies": "Missed. 20 were too large by 0.17 eV on average (53% of the measured mean), as an offset and not a factor, and the other hybrids' were larger still. In GaN about 0.07 eV of that comes from how the measured ones are defined. Changes within a host were good to 28%, and those over 0.1 eV had the right sign in 96% of pairs. Ten phonon energies were 37% too low, largely as they leave out the ions beyond the cell.", "light": "Missed. All 16 energies were too low, by 0.45 eV on average (17%; DD-r²SCAN's missed by 12% and HISS's by 11%) and by up to 1.3 in ZnO, though changes over 0.2 eV within a host all had the right sign. Ten widths in GaN were within 11% on average, but their order was unreliable.", "cross_sections": "Missed badly. 30 of 44 got a value. The 16 that release under three times their relaxation energy were off by a median factor of 10, and by up to 10⁵. The other 14 were off by a median factor of about 6,000, and by up to 10¹⁰ or more, nearly all too low, as were all 7 at attractive centres.", "barriers": "Missed. The cross-sections' own had a value for only 11, which missed by 0.02 eV on average, or as much as their size. Of the 16 classical barriers on the curves, 8 were under 0.1 eV, and the rest were 0.12 to 2.3 eV. So a high barrier or a small cross-section here doesn't show that the real capture is slow."}, "known_error": "A random sample, of 69 levels of 25 defects, was repeated in HSE06 in a cell about twice as large, at one k-point. In gaps over 2 eV the levels moved by 0.3% of the gap on average, the relaxation energies by 1.5% of their mean and the barriers by 5% of theirs. In narrower gaps those were 1.3%, 7% and 27%, the last mostly in a few cases. Cross-sections typically moved under twofold, but at worst by over 10⁵ (in Ge). By the later, fuller set of those repeats, about one in nine distances between the minima, and one in seven Huang–Rhys factors, moved by 10% or more. Searching 26 crossings in all coordinates changed their barriers by about 20% of their mean, and lowered 5 by over 0.1 eV. In a small cell, VASP's HSE06 repeated 172 sums of the two relaxation energies to 0.3% of their mean in the wider gaps, and to 0.5% in the narrower. In one more it ended in another electronic state, and was 55% higher. A barrier that rests on an extended curve is rough. Searching 61 defects again, with three times the random moves, found a lower state at 7 of their 183 stable charges (4%).", "definitions": "Q is the mass-weighted distance along the straight line from the higher charge's minimum (x = 0) to the lower's (x = 1). A charge's relaxation energy is its energy at the other's structure above its own minimum. Its phonon energy is from the cell's curvature along Q about that minimum, and its Huang–Rhys factor counts the phonons in its relaxation. A barrier on the curves is the least classical energy at which the two states meet, with the carrier at its band's edge. Tunnelling or a crossing off the line can make a real activation energy far lower, and a repulsive centre's field adds to it. Marcus's is (released − λ)²/4λ, for the mean relaxation energy λ, where the two are within twofold. A capture is inverted if it releases more than the final charge's relaxation energy. Light's energies are vertical ones, between the level and that band's edge. They're given where they lie in the gap and both charges keep the carrier on the defect, and don't show that it glows. A width is at half height, for a Gaussian. It takes one vibration along the line for all those in the cell, and so is narrower than they would give wherever soft and stiff ones both take part. A cross-section is for direct capture by many phonons alone, into one final structure, and is the coefficient over √(3kT/m), with the density-of-states mass. It leaves out capture through excited or hydrogen-like states, other vibrations, Auger capture and light, so a real one can be far larger. The carrier is taken to be in its band, though many oxides trap holes by themselves. A host's atom between the sites, with an empty site beside it, has sometimes just swung aside by about 1 Å, with its bonds whole. A small v is a vacancy.", "notes_with_values_in_HSE06_unless_they_name_another_method": ["Some of these results are doubtful; see the notes after them."], "band_gap_eV": {"HSE06": 3.02, "DD-r²SCAN": 4.08, "HISS": 4.04, "r²SCAN": 1.79}, "level_above_valence_band_eV": {"HSE06": 2.38, "DD-r²SCAN": 3.01, "HISS": 2.92, "r²SCAN": 1.53}, "distance_between_the_minima_u½Å": {"HSE06": 6.03, "DD-r²SCAN": 6.5, "HISS": 6.66, "r²SCAN": 5.84}, "longest_move_of_an_atom_Å": {"HSE06": 0.71, "DD-r²SCAN": 0.76, "HISS": 0.81, "r²SCAN": 0.66}, "part_of_each_relaxation_energy_from_ions_beyond_the_cell_eV": 0.26, "states": [{"charge": -1, "net_spin_μB": 1, "structure_in_HSE06": "One O lies between the sites, with 1 Al at 1.81 Å, 2 Zn at 1.97 to 2.03 Å and 3 O at 2.02 to 2.56 Å. One Al lies on a 5-fold site of Ga, with 5 O at 1.81 to 1.88 Å. Those two atoms are 1.81 Å apart. Of the host's other atoms, these have drawn together: In–O from 3.38 to 2.41 Å and In–O from 3.27 to 2.46 Å.", "relaxation_energy_eV": {"HSE06": 1.31, "DD-r²SCAN": 1.44, "HISS": 1.58, "r²SCAN": 0.95}, "phonon_energy_meV": {"HSE06": 22, "DD-r²SCAN": 22, "HISS": 22, "r²SCAN": 20}, "Huang_Rhys_factor": {"HSE06": 53.0, "DD-r²SCAN": 59.0, "HISS": 63.0, "r²SCAN": 38.0}}, {"charge": -2, "net_spin_μB": 0, "structure_in_HSE06": "One O lies between the sites, with 1 Al at 1.80 Å, 4 Zn at 2.00 to 2.42 Å and 4 O at 2.40 to 2.60 Å. One Al lies on a 5-fold site of Ga, with 5 O at 1.80 to 1.89 Å. Those two atoms are 1.80 Å apart. Of the host's other atoms, these have drawn together: In–O from 3.38 to 2.18 Å.", "relaxation_energy_eV": {"HSE06": 1.89, "DD-r²SCAN": 2.0, "HISS": 2.11, "r²SCAN": 1.56}, "phonon_energy_meV": {"HSE06": 32, "DD-r²SCAN": 32, "HISS": 35, "r²SCAN": 29}, "Huang_Rhys_factor": {"HSE06": 55.0, "DD-r²SCAN": 57.0, "HISS": 57.0, "r²SCAN": 48.0}}], "electron_capture": {"reaction": "Al_Ga–O_i(-1) + e⁻ → Al_Ga–O_i(-2)", "centre": "repulsive", "energy_released_eV": {"HSE06": 0.64, "DD-r²SCAN": 1.08, "HISS": 1.12, "r²SCAN": 0.27}, "Marcus's_barrier_eV": {"HSE06": 0.15, "DD-r²SCAN": 0.06, "HISS": 0.07, "r²SCAN": 0.19}, "absorbed_light_that_frees_the_carrier_eV": {"HSE06": 1.95, "DD-r²SCAN": 2.52, "HISS": 2.71, "r²SCAN": 1.22}, "direct_multiphonon_cross_section_at_300_K_cm²": {"HSE06": 1.9e-20, "DD-r²SCAN": 1.4e-18, "HISS": 6e-19, "r²SCAN": 2.5e-21}, "its_range_among_the_hybrids_in_decades": 1.9, "in_HSE06": {"coupling_eV_per_u½Å": 0.019, "coupling_taken_at": "Al_Ga–O_i(-2)", "Sommerfeld_factor_at_300_K": 0.041, "coefficient_at_300_K_cm³_per_s": 4.5e-13, "cross_section_cm²": {"150 K": 4.4e-24, "450 K": 4.7e-19}, "its_activation_energy_near_300_K_eV": 0.24}}, "hole_capture": {"reaction": "Al_Ga–O_i(-2) + h⁺ → Al_Ga–O_i(-1)", "centre": "attractive", "energy_released_eV": {"HSE06": 2.38, "DD-r²SCAN": 3.01, "HISS": 2.92, "r²SCAN": 1.53}, "barrier_rests_on_an_extended_curve_in": "HSE06, DD-r²SCAN, HISS and r²SCAN", "Marcus's_barrier_eV": {"HSE06": 0.1, "DD-r²SCAN": 0.24, "HISS": 0.16, "r²SCAN": 0.01}, "emitted_light_eV": {"HSE06": 1.07, "DD-r²SCAN": 1.57, "HISS": 1.34, "r²SCAN": 0.57}, "its_width_at_0_K_eV": {"HSE06": 0.37, "DD-r²SCAN": 0.38, "HISS": 0.38, "r²SCAN": 0.35}, "doubts_on_the_cross_section": "An attractive centre often captures much faster through its hydrogen-like states.", "direct_multiphonon_cross_section_at_300_K_cm²": {"HSE06": 3.4e-18, "DD-r²SCAN": 1.1e-22, "HISS": 3.2e-20, "r²SCAN": 6.2e-15}, "its_range_among_the_hybrids_in_decades": 4.5, "in_HSE06": {"coupling_eV_per_u½Å": 0.011, "coupling_taken_at": "Al_Ga–O_i(-1)", "Sommerfeld_factor_at_300_K": 35.0, "coefficient_at_300_K_cm³_per_s": 2.8e-11, "cross_section_cm²": {"150 K": 1.9e-18, "450 K": 1e-17}, "its_activation_energy_near_300_K_eV": 0.05}}, "agreement_between_methods": {"the_level_lies": {"in the gap's upper half": "HSE06, DD-r²SCAN, HISS and r²SCAN"}, "the_lower_barrier_on_the_curves_is": {"the electron's": "HSE06, DD-r²SCAN and HISS", "the hole's": "r²SCAN"}, "the_electron's_capture_is": {"not inverted": "HSE06, DD-r²SCAN, HISS and r²SCAN"}, "the_hole's_capture_is": {"inverted": "HSE06, DD-r²SCAN, HISS and r²SCAN"}, "range_of_λ_among_the_hybrids_as_percent_of_its_mean": 14}, "atoms_in_HSE06": {"orbital_that_takes_the_carrier": "By Löwdin's projections at x = 0.5 and one k-point, which can make like atoms differ, it has 48% on O1 (mostly p) and 32% on O5 (mostly p), and 1% on the half of the atoms that is furthest from the defect.", "bonds_and_near_distances_that_change_most_Å_from_-1_to_-2": ["Zn4–O1 2.827 → 2.003", "Zn1–O5 2.502 → 2.017", "O4–Zn4 2.308 → 2.770", "Zn1–O1 1.972 → 2.383", "O1–O5 2.02 → 2.40", "In1–O5 2.463 → 2.708", "In2–O7 2.409 → 2.176"], "columns": "atom | place at x = 0, in Å from the defect's middle | move to x = 1, in Å | moments at x = 0 and 1, in μB | Bader charges likewise", "nearest_atoms": ["O1 | -0.44 -0.61 -0.50 | -0.26 0.51 -0.42 | 0.49 0.00 | -1.12 -1.46", "Al1 | 0.44 0.61 0.50 | -0.09 -0.10 -0.10 | 0.01 0.00 | 2.58 2.57", "O2 | 0.47 0.75 2.31 | 0.08 -0.13 -0.05 | 0.00 0.00 | -1.45 -1.43", "O3 | 1.95 1.46 -0.07 | -0.05 -0.06 -0.05 | 0.00 0.00 | -1.48 -1.48", "O4 | -1.01 1.71 0.12 | -0.04 0.05 0.44 | 0.01 0.00 | -1.45 -1.45", "O5 | 1.01 -1.16 0.79 | -0.26 -0.17 -0.25 | 0.41 0.00 | -1.18 -1.45", "Zn1 | -1.21 -2.22 0.34 | 0.14 0.07 -0.09 | 0.00 0.00 | 1.36 1.37", "Zn2 | 0.42 -1.26 -2.22 | 0.00 0.08 0.03 | 0.00 0.00 | 1.37 1.36", "O6 | -1.31 -2.39 -2.12 | 0.04 -0.01 0.09 | 0.00 0.00 | -1.35 -1.34", "O7 | 0.61 0.72 -2.51 | 0.15 0.02 -0.25 | 0.00 0.00 | -1.34 -1.33", "O8 | -2.96 -1.35 -0.04 | 0.06 -0.02 0.04 | 0.00 0.00 | -1.34 -1.34", "Zn3 | -2.72 0.60 0.32 | 0.03 0.01 -0.06 | 0.00 0.00 | 1.37 1.37", "Zn4 | -1.12 1.56 -2.18 | 0.04 -0.16 -0.01 | 0.00 0.00 | 1.36 1.36", "In1 | 0.58 -1.29 3.21 | -0.02 -0.01 0.03 | 0.00 0.00 | 1.99 1.98", "In2 | 0.54 0.63 -4.91 | 0.03 0.00 -0.01 | 0.00 0.00 | 1.99 1.98"]}, "curves_in_HSE06": {"columns": "x | Q in u½Å | the cell's energy in eV above its own minimum, of Al_Ga–O_i(-1) | of Al_Ga–O_i(-2). Brackets mark a point that the curve leaves out, as one charge's electrons are changing their state there or before it, and a dash one that wasn't obtained.", "points": ["-0.94 | -5.69 | 2.608 | –", "-0.71 | -4.31 | 1.415 | (4.025)", "-0.49 | -2.97 | 0.626 | (3.108)", "-0.29 | -1.72 | 0.193 | (2.423)", "0.00 | 0.00 | 0.000 | 1.630", "0.17 | 1.01 | 0.051 | 1.232", "0.33 | 2.01 | 0.180 | 0.884", "0.50 | 3.02 | 0.356 | 0.575", "0.67 | 4.02 | 0.557 | 0.303", "0.83 | 5.03 | 0.781 | 0.092", "1.00 | 6.03 | 1.054 | 0.000", "1.22 | 7.34 | (1.575) | 0.255", "1.32 | 7.96 | – | 0.641", "1.44 | 8.70 | – | 1.459", "1.55 | 9.36 | – | 2.671"]}, "host_crystal": {"primitive_cell_Å": ["6.6346 0.0248 0.0275", "-1.6479 2.8543 0.0000", "1.6985 0.9806 8.6074"], "supercell_matrix": [[-2, -3, 1], [0, 3, -1], [-1, -3, -1]], "nearest_image_Å": 13.2, "means_over_directions_in_r²SCAN": {"optical_permittivity": 4.05, "static_permittivity": 11.9, "mean_longitudinal_optical_phonon_meV": 70}, "masses_of_one_band_and_valley_in_HSE06": {"electron": {"density_of_states": 0.25, "harmonic_mean": 0.25}, "hole": {"density_of_states": 2.1, "harmonic_mean": 1.7}}}, "notes_on_the_results": {"notes_with_values_in_HSE06_unless_they_name_another_method": ["Al_Ga–O_i(-1) is never the lowest charge (a negative U), by at least 0.50 eV: 0 and -2 are equal at 2.85 eV from the valence band's edge.", "This Al_Ga–O_i(-2) lies 0.04 eV above the lowest that was found at that charge. The level between the two charges' lowest states is at 2.35 eV from the valence band's edge.", "In the search for starts this pair at -1 lay above its separated parts at every Fermi level, so there it isn't bound, and would last only while they can't move.", "When the lowest Al_Ga–O_i(-2) was given a hole, it relaxed to a state 0.09 eV above the lowest Al_Ga–O_i(-1).", "In HSE06, DD-r²SCAN, HISS and r²SCAN an atom moves by over 0.6 Å, so one straight vibration describes the change only roughly."]}, "run_times": ["HSE06 relaxation and search for lower electronic states in our DFT code, 4 runs (169 atoms): 26 to 44 s each on one H100.", "HSE06 in our DFT code: both charges' relaxations, the points of both curves, and the searches for lower electronic states (169 atoms): 258 s on one H100.", "HSE06 relaxation of the perfect supercell, and band edges in the primitive cell, in our DFT code (168 atoms): 20 s on one H200.", "HSE06 electron–phonon couplings with the band edges in our DFT code (169 atoms): 148 s on one H100.", "DD-r²SCAN in our DFT code: both charges' relaxations, the points of both curves, and the searches for lower electronic states (169 atoms): 316 s on one H100.", "DD-r²SCAN relaxation of the perfect supercell, and band edges in the primitive cell, in our DFT code (168 atoms): 27 s on one H200.", "HISS in our DFT code: both charges' relaxations, the points of both curves, and the searches for lower electronic states (169 atoms): 323 s on one H100.", "HISS relaxation of the perfect supercell, and band edges in the primitive cell, in our DFT code (168 atoms): 41 s on one H200.", "r²SCAN in our DFT code: both charges' relaxations, the points of both curves, and the searches for lower electronic states (169 atoms): 1,401 s on 32 vCPUs (AMD EPYC 9755).", "r²SCAN relaxation of the perfect supercell, and band edges in the primitive cell, in our DFT code (168 atoms): 18 s on 32 vCPUs (AMD EPYC)."]}